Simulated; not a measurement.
{"formula": "Ta3NbGe2C2", "space_group": "P3m1", "property": "Bader charges", "method": {"name": "r²SCAN, with Bader's analysis of the density", "program": "our DFT code", "known_error": "In our tests on over 100 crystals, our DFT code's and VASP's mean charges of an element differed by 0.01 e in the median, and by about 0.3 e at most, in perchlorates, where our DFT code's match a calculation with all the electrons."}, "notes": ["Sites are numbered by element in the order of the structure's list, and are given only where an element's atoms differ by 0.05 e or more.", "A Bader charge is not an oxidation state: in a salt it's usually smaller, and in an alloy it also counts how the atoms share the space.", "Our own script averages the atoms' charges, and gives any maximum of the density on a bond between two like atoms of a non-metal or metalloid to those atoms.", "Electrons between the atoms, as in an electride, count as an atom's unless the density has a maximum there.", "The values leave out spin–orbit coupling."], "structure": {"cell": {"a": 3.258, "c": 12.349}, "sites": [["Ta", "1a", 0, 0, 0], ["Ta", "1a", 0, 0, 0.3119], ["Ta", "1b", "1/3", "2/3", 0.4986], ["Nb", "1b", "1/3", "2/3", 0.8124], ["Ge", "1a", 0, 0, 0.6555], ["Ge", "1b", "1/3", "2/3", 0.156], ["C", "1c", "2/3", "1/3", 0.4052], ["C", "1c", "2/3", "1/3", 0.908]], "relaxed_in": "r²SCAN", "starting_structure": "a calculated one, made by putting other elements into a structure from the Materials Project or the Crystallography Open Database and relaxing it with the learned potential PET-OMat"}, "values": {"mean_charges_e": {"Ta": 1.51, "Nb": 1.38, "Ge": -0.98, "C": -1.97}, "charges_of_unlike_sites_e": {"C1": -2.0, "C2": -1.93}, "mean_basin_volumes_Å3": {"Ta": 12.9, "Nb": 12.9, "Ge": 19.4, "C": 11.5}}, "ground_state": {"method": "r²SCAN", "program": "our DFT code", "energy_above_hull_meV_per_atom": 18, "magnetic_order": "none"}, "run_times": {"this_property": ["Our DFT code, r²SCAN single point with Bader charges (8 atoms, 900 k-points): 39 s on 4 vCPUs (AMD EPYC)."]}}